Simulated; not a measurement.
{"formula": "KAgPO4", "space_group": "Pna2_1", "property": "relaxed structure and formation energy", "method": {"name": "r²SCAN", "program": "dft", "known_error": "On oxides and halides in our tests, it missed measured formation enthalpies by 0.07 eV per atom and volumes by 1% on average. Its competing phases and elements may have used any of our builds. Put on one zero, their energies agreed within 0.13 meV per atom in nine of ten, but about one magnetic run in fifty ended in another state."}, "notes": ["A learned potential took the relaxation's first steps, and DFT finished it. No distortion of lower symmetry was looked for, except any that an order of spins or orbitals brings, so the crystal may be unstable against one.", "The hull is built from a list of measured and predicted phases of these elements, in the same method. Most of those were relaxed by a learned potential and then loosely by DFT, which in a few left the potential's cell as it was.", "In our tests the cohesive energies of 22 transition metals missed by 0.4 eV per atom on average, and a compound carries its elements' errors in proportion.", "A label such as O1 counts that element's sites, in the structure's order.", "The formation energy is relative to bcc K, fcc Ag, black P (measured enthalpies usually start from red P or else from white P, which lies higher) and O₂ molecules.", "Our list of phases has no other structure of this formula, so none was compared.", "r²SCAN can choose the wrong magnetic order, or give one to a crystal that really has none."], "caution": "Some of these results are doubtful; see the notes after them.", "values": {"formation_energy_eV_per_atom": -1.807, "energy_above_hull_meV_per_atom": 11, "cohesive_energy_eV_per_atom": 4.45, "band_gap_eV": 0.44, "gap_is_direct": false, "least_direct_gap_eV": 0.45, "density_g_per_cm3": 3.81, "volume_Å3_per_atom": 15.06, "magnetic_order": "antiferromagnetic", "kind_of_order_is_decided_in_this_method": true, "net_moment_μB_per_formula_unit": 0.0, "dimensions_of_bonding": 3, "is_polar": true, "nearest_neighbours_Å": {"P–O": 1.51, "Ag–O": 2.12, "K–O": 2.65}, "neighbours": {"K": "8 O at 2.65 to 3.21 Å [1 more O at 3.77 Å]", "Ag": "5 O at 2.12 to 2.54 Å", "P": "4 O at 1.51 to 1.61 Å", "O1": "1 P at 1.61 Å, 2 Ag at 2.13 and 2.20 Å and 2 K at 2.93 and 3.21 Å", "O2 and O3": "1 P at 1.51 to 1.54 Å, 1 Ag at 2.31 to 2.54 Å (P–O–Ag 93 to 129°) and 2 K at 2.65 to 2.89 Å", "O4": "1 P at 1.55 Å, 1 Ag at 2.12 Å (P–O–Ag 113°) and 2 K at 2.72 and 2.91 Å"}, "shortest_distances_of_other_pairs_Å": {"K–P": 3.35, "K–Ag": 3.39}, "lowest_mixture_of_other_formulas": [{"formula": "K5P3O10", "space_group": "C2/c", "share_of_atoms": 0.367, "formation_energy_eV_per_atom": -2.455, "structure_is_by_analogy": true}, {"formula": "Ag3PO4", "space_group": "C2/c", "share_of_atoms": 0.327, "formation_energy_eV_per_atom": -1.234, "structure_is_by_analogy": true}, {"formula": "K2AgP2O7", "space_group": "Pnma", "share_of_atoms": 0.245, "formation_energy_eV_per_atom": -2.089, "structure_is_by_analogy": true}, {"formula": "O2", "space_group": "C2/m", "share_of_atoms": 0.061, "formation_energy_eV_per_atom": -0.028, "structure_is_from": "the Materials Project"}], "energy_above_that_mixture_meV_per_atom": 11}, "structure": {"cell": {"a": 8.574, "b": 8.916, "c": 5.517}, "sites": [["K", "4a", 0.0113, 0.2122, 0], ["Ag", "4a", 0.1632, 0.4484, 0.4494], ["P", "4a", 0.2306, 0.5486, 0.9712], ["O", "4a", 0.0691, 0.5284, 0.1152], ["O", "4a", 0.1512, 0.0363, 0.6799], ["O", "4a", 0.2331, 0.6928, 0.8273], ["O", "4a", 0.25, 0.4104, 0.8036]], "relaxed_in": "r²SCAN", "before_relaxation": {"source": "a guess, made by putting other elements into another crystal's structure, and relaxing or resizing it with learned potentials", "space_group": "Pna2_1", "cell": {"a": 8.526, "b": 9.05, "c": 5.507}, "sites": [["K", "4a", 0.0123, 0.2127, 0], ["Ag", "4a", 0.1644, 0.4471, 0.4458], ["P", "4a", 0.2289, 0.5456, 0.9695], ["O", "4a", 0.0658, 0.5275, 0.1155], ["O", "4a", 0.1535, 0.0343, 0.6815], ["O", "4a", 0.2329, 0.6867, 0.8241], ["O", "4a", 0.2478, 0.4081, 0.8046]]}}, "notes_on_the_results": {"notes": ["Through its 5 O, Ag shares an edge with 1 P, and corners with 2 Ag (Ag–O–Ag 137°) and 3 P. Through its 4 O, P shares an edge with 1 Ag, and corners with 3 Ag. That count leaves out K.", "The Ag₃PO₄ in the mixture lies 12 meV per atom below a measured form, which is in space group P-43n (COD 1007043).", "The relaxed crystal is itself among the listed phases, one built by analogy with a form of KZnPO₄.", "The band gap is indirect, from a point near k = (0.37, 0.46, 0.45) to the zone-boundary point k = (0, 0, 0.5). The least direct gap lies at the zone-boundary point k = (0, 0, 0.5). Here k is in the reciprocal axes of the conventional cell.", "In r²SCAN, a gap as narrow as this crystal's is often half the real one, or less."]}, "run_times": {"relaxation_and_ground_state": ["The learned potential PET-MAD, first guess at the structure, which DFT may not use (28 atoms): 14 s on 4 vCPUs (Intel Xeon).", "r²SCAN single point, 3 runs (28 atoms): from 41 s (72 k-points, light settings) to 66 s (24 k-points, spin-polarised) on 4 vCPUs (Intel Xeon), summing to 2.5 min.", "r²SCAN single point, 14 runs: from 13 s (28 atoms, 72 k-points, spin-polarised, light settings) to 73 s (28 atoms, 90 k-points, spin-polarised) on 16 vCPUs, summing to 11 min.", "r²SCAN relaxation, 3 runs (28 atoms, spin-polarised, 7 steps): from 32 s (90 k-points) to 88 s (54 k-points) on 16 vCPUs, summing to 2.5 min.", "r²SCAN single point with band energies, 2 runs (28 atoms, 90 k-points, spin-polarised): 2.5 min (bands at 46 k-points) and 4.0 min (bands at 125 k-points) on 16 vCPUs (Intel Xeon).", "Together these used 5.7 vCPU-hours."]}}